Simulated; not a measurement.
{"formula": "Cs3Rb2NaAs2", "space_group": "P3m1", "property": "effective masses", "method": {"name": "r²SCAN+rVV10 without spin–orbit coupling or phonons, as the bare bands' conductivity masses, averaged over each edge's carriers at 300 K", "program": "The DFT code and BoltzTraP2 26.3.1"}, "notes": ["A carrier's mass is the harmonic mean over directions.", "The distance to the next band is the least at one k-point, among the states within 0.1 eV of the edge."], "caution": "Some of these results are doubtful; see the notes after them.", "values": {"electron_mass_mₑ": 0.19, "electron_masses_by_direction_mₑ": {"in the ab plane": 0.19, "along c": 0.18}, "electron_density_of_states_mass_mₑ": 0.17, "effective_density_of_conduction_states_at_300_K_per_cm3": 1.8e+18, "conduction_bottom_at": "Γ", "distance_to_the_next_conduction_band_eV": 1.89, "hole_mass_mₑ": 3.3, "hole_masses_by_direction_mₑ": {"in the ab plane": 2.6, "along c": 7.2}, "hole_density_of_states_mass_mₑ": 5.8, "effective_density_of_valence_states_at_300_K_per_cm3": 3.5e+20, "valence_top_at": "H", "distance_to_the_next_valence_band_eV": 0.02}, "structure": {"cell": {"a": 6.05, "c": 10.755}, "sites": [["Cs", "1a", 0, 0, 0], ["Cs", "1a", 0, 0, 0.3381], ["Cs", "1b", "1/3", "2/3", 0.5187], ["Rb", "1c", "2/3", "1/3", 0.1492], ["Rb", "1c", "2/3", "1/3", 0.7028], ["Na", "1b", "1/3", "2/3", 0.8734], ["As", "1a", 0, 0, 0.6762], ["As", "1b", "1/3", "2/3", 0.1512]], "relaxed_in": "r²SCAN+rVV10", "starting_structure": "a calculated one from the Open Quantum Materials Database"}, "ground_state": {"method": "r²SCAN+rVV10", "program": "dft", "energy_above_hull_meV_per_atom": 63, "magnetic_order": "none"}, "notes_on_the_results": {"notes": ["HSE06 puts the valence top at M, so the holes' masses may differ from these.", "The gap of these bands, 0.16 eV, is well under HSE06's with spin–orbit coupling, 0.38, so a light band's mass is probably too light.", "The remaining notes are on the crystal's structure and ground state.", "In r²SCAN+rVV10, a gap as narrow as this crystal's is often half the real one, or less."], "on_the_method": {"known_error": "We have no test on bands as narrow as its holes', whose masses depend strongly on the functional, and whose real carriers often hop as small polarons."}}, "run_times": {"this_property": ["r²SCAN+rVV10 single point with band energies, 2 runs (8 atoms, 75 k-points): 21 s (bands at 28 k-points) and 28 s (bands at 31 k-points) on 4 vCPUs (Intel Xeon).", "r²SCAN+rVV10 single point with band energies, 4 runs (8 atoms, 75 k-points): from 13 s (bands at 85 k-points) to 30 s (bands at 320 k-points) on 16 vCPUs (Intel Xeon), summing to 85 s.", "BoltzTraP2, band interpolation and Boltzmann transport (8 atoms, 5 bands, 269 irreducible k-points): 12 s on 4 vCPUs (Intel Xeon).", "Together these used 27 vCPU-minutes."]}}